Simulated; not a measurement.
{"material": "amorphous Lu₀.₈Si₀.₂O₁.₆ on 4H-SiC", "family": "amorphous insulators on GaN and silicon carbide", "design": {"channel": "4H-SiC", "host": "Lu", "guest": "Si", "share": 0.2, "nitrogen": 0}, "what": "one cell of amorphous Lu₀.₈Si₀.₂O₁.₆", "formula": "Lu32O64Si8", "method": "Quenched from the melt with the learned potential PET-MAD, which also gave the vibrations, and relaxed with its cell in r²SCAN (our DFT code). The gap with vibrations is from one snapshot, so its difference from the gap at rest is noisy. A gap is at Γ. It passes over one filled level for every 20 anions, and up to as many empty ones that are spread over fewer than ten atoms. The optical permittivity is from r²SCAN in VASP.", "check_against_measurements": {"summary": "Barriers for holes were compared with 18 photoemission values from three groups, mostly of simple oxides on GaN. A change of insulator within one group's values was 0.63 eV off, against 1.03 eV for predicting no change, but among the metal oxides alone it was hardly better than predicting no change. Barriers for electrons failed the same check (1.6 eV off, no better than no change), and oxynitrides, the interface's own dipole and the other properties are unchecked.", "properties": {"barrier for holes": {"bar": "missed, with an error in a change of 0.63 eV, where 0.5 was allowed and predicting no change gives 1.03", "least_change_taken_as_resolved": "0.65 eV"}}, "failed": {"barrier for electrons": "an error in a change of 1.63 eV, against a bar of 0.50 and 1.60 for predicting no change"}}, "known_limit": "Against 12 measured cases on GaN and SiC, ten of this method's conduction edges were within about 0.8 eV, as often high as low. MgO's was about 3 eV too low, and that of an oxide of Al and Ti 1.5 eV too high. So a change in the barrier for electrons between insulators was no better than predicting none.", "caveats": ["By our own rule, a cell is partly crystallised if its cations' strongest Bragg peak is over half a perfect crystal's. Glassy ones have 0.15 to 0.4 of it, and some lie between.", "The hybrid's gaps of these glasses can miss those of real films by about 2 eV either way. Silica's is 9.9 eV against a measured 8.9 (Afanas'ev and Stesmans, 2000), and MgO's barriers on GaN are 2.3 eV for holes and 0.1 for electrons, against a measured 1.2 and 2.8 (Supardan and colleagues, 2019)."], "quench_ps": 13.8, "partly_crystallised": false, "density_g_cm3": 7.819, "optical_permittivity_zz": 3.33, "gap_ev": {"r2scan": 3.953, "hse06": 5.155, "dielectric_dependent_pbe0": 6.366, "dielectric_dependent_pbe0_with_vibrations": 5.863}, "cations": {"Lu": {"anions_around": 6.156, "median_bond_angstrom": 2.234}, "Si": {"anions_around": 4.0, "median_bond_angstrom": 1.633}}, "largest_force_left_ev_angstrom": 0.022, "structure_from_learned_potential": {"lattice_angstrom": [[11.335, 0.0, 0.0], [0.0, 11.335, 0.0], [0.0, 0.0, 11.335]], "sites_fractional": [["O", 0.9262, 0.9688, 0.1385], ["Lu", 0.6772, 0.7498, 0.4428], ["Lu", 0.2688, 0.4238, 0.2996], ["O", 0.0029, 0.1009, 0.9368], ["Lu", 0.0634, 0.9235, 0.9969], ["O", 0.9049, 0.5284, 0.5325], ["O", 0.852, 0.8715, 0.3905], ["Lu", 0.8555, 0.5249, 0.2174], ["O", 0.4449, 0.372, 0.6038], ["O", 0.3805, 0.8821, 0.6687], ["Lu", 0.4765, 0.9599, 0.3522], ["O", 0.4934, 0.7439, 0.9029], ["O", 0.0179, 0.5966, 0.2718], ["O", 0.5626, 0.2198, 0.2355], ["Si", 0.2117, 0.5663, 0.5517], ["Lu", 0.849, 0.4855, 0.7094], ["O", 0.8511, 0.2046, 0.1173], ["O", 0.8335, 0.802, 0.6201], ["Lu", 0.4841, 0.276, 0.4378], ["O", 0.176, 0.4549, 0.4677], ["O", 0.6232, 0.1791, 0.6887], ["Lu", 0.9821, 0.9016, 0.6988], ["O", 0.9201, 0.0799, 0.6854], ["Si", 0.2094, 0.8793, 0.2829], ["O", 0.3417, 0.6282, 0.5215], ["O", 0.3603, 0.1551, 0.7688], ["O", 0.9343, 0.8774, 0.8713], ["O", 0.3189, 0.8421, 0.371], ["O", 0.4273, 0.0295, 0.1904], ["O", 0.676, 0.2853, 0.4549], ["Lu", 0.5427, 0.1237, 0.0683], ["Lu", 0.2344, 0.8269, 0.5629], ["Lu", 0.1339, 0.5745, 0.8607], ["O", 0.1197, 0.6732, 0.5323], ["O", 0.6451, 0.9604, 0.4631], ["O", 0.2819, 0.6026, 0.252], ["O", 0.2365, 0.9868, 0.9031], ["Lu", 0.8819, 0.7013, 0.9408], ["O", 0.6126, 0.7301, 0.6217], ["Lu", 0.5071, 0.5641, 0.6255], ["Si", 0.7857, 0.9466, 0.1151], ["O", 0.4695, 0.0003, 0.8952], ["O", 0.425, 0.0872, 0.5001], ["O", 0.9749, 0.3143, 0.9714], ["O", 0.7612, 0.8142, 0.0652], ["Lu", 0.7334, 0.4699, 0.4593], ["Lu", 0.4312, 0.6459, 0.3468], ["O", 0.908, 0.3136, 0.6361], ["Si", 0.3457, 0.0803, 0.8922], ["Lu", 0.7509, 0.2454, 0.2795], ["Lu", 0.5933, 0.3409, 0.7818], ["O", 0.0654, 0.7304, 0.9903], ["Lu", 0.0068, 0.0091, 0.3675], ["Lu", 0.2831, 0.1509, 0.1939], ["O", 0.5811, 0.5838, 0.4506], ["Lu", 0.009, 0.3552, 0.4797], ["O", 0.2212, 0.5199, 0.6854], ["O", 0.4494, 0.44, 0.3261], ["Lu", 0.5008, 0.0334, 0.6746], ["Si", 0.7573, 0.9774, 0.3784], ["O", 0.1573, 0.8074, 0.7362], ["O", 0.194, 0.0219, 0.3072], ["O", 0.347, 0.1674, 0.004], ["O", 0.0974, 0.192, 0.1267], ["Lu", 0.1751, 0.3381, 0.0189], ["Lu", 0.6311, 0.867, 0.9218], ["O", 0.6978, 0.0213, 0.0247], ["O", 0.0864, 0.8257, 0.3346], ["Lu", 0.7838, 0.3639, 0.007], ["O", 0.5461, 0.7898, 0.3234], ["O", 0.959, 0.5918, 0.807], ["Lu", 0.141, 0.6617, 0.1485], ["Lu", 0.2147, 0.1291, 0.4908], ["Si", 0.9757, 0.1893, 0.0467], ["Lu", 0.5143, 0.3969, 0.1431], ["Lu", 0.9642, 0.6904, 0.4221], ["Lu", 0.0135, 0.2213, 0.7731], ["O", 0.8275, 0.0982, 0.4085], ["O", 0.7023, 0.4083, 0.1876], ["O", 0.3181, 0.3386, 0.1427], ["O", 0.7902, 0.6313, 0.3533], ["Lu", 0.3187, 0.8265, 0.8351], ["O", 0.7308, 0.7283, 0.824], ["O", 0.7704, 0.3587, 0.8259], ["Lu", 0.2862, 0.3347, 0.7047], ["O", 0.7142, 0.9868, 0.2409], ["O", 0.8404, 0.5405, 0.0353], ["O", 0.0543, 0.1863, 0.4101], ["O", 0.1088, 0.9665, 0.5343], ["Lu", 0.7826, 0.1731, 0.5939], ["O", 0.2097, 0.8523, 0.144], ["O", 0.5892, 0.2949, 0.9832], ["O", 0.3062, 0.6426, 0.9004], ["O", 0.875, 0.3778, 0.3455], ["Si", 0.7131, 0.7963, 0.6992], ["O", 0.1391, 0.5097, 0.0423], ["O", 0.6558, 0.9234, 0.7391], ["Si", 0.446, 0.6072, 0.9225], ["O", 0.1505, 0.2389, 0.6288], ["O", 0.3034, 0.2418, 0.3636], ["O", 0.4801, 0.5535, 0.0481], ["O", 0.4855, 0.5147, 0.8158], ["O", 0.1641, 0.3574, 0.8401], ["O", 0.672, 0.4702, 0.6437]]}, "structure_after_r2scan": {"lattice_angstrom": [[11.211, 0.207, 0.124], [0.207, 11.39, 0.045], [0.124, 0.045, 11.393]], "sites_fractional": [["O", 0.9229, 0.9644, 0.1356], ["Lu", 0.6757, 0.7456, 0.4422], ["Lu", 0.2586, 0.4334, 0.294], ["O", 0.0011, 0.1034, 0.9367], ["Lu", 0.0602, 0.9229, 0.994], ["O", 0.9087, 0.5274, 0.5331], ["O", 0.851, 0.8655, 0.3913], ["Lu", 0.8624, 0.5189, 0.2207], ["O", 0.4447, 0.3743, 0.6022], ["O", 0.3839, 0.8839, 0.6654], ["Lu", 0.475, 0.9588, 0.3478], ["O", 0.4964, 0.7474, 0.905], ["O", 0.0294, 0.5802, 0.2776], ["O", 0.5628, 0.2222, 0.2354], ["Si", 0.2125, 0.5694, 0.5552], ["Lu", 0.8495, 0.4917, 0.7095], ["O", 0.8509, 0.2069, 0.1169], ["O", 0.8378, 0.799, 0.6207], ["Lu", 0.478, 0.2798, 0.4342], ["O", 0.181, 0.4575, 0.4749], ["O", 0.6235, 0.1785, 0.6902], ["Lu", 0.9806, 0.9002, 0.6998], ["O", 0.9206, 0.0826, 0.6882], ["Si", 0.2095, 0.8764, 0.2782], ["O", 0.3404, 0.6338, 0.5213], ["O", 0.355, 0.1535, 0.7644], ["O", 0.9297, 0.8793, 0.872], ["O", 0.3195, 0.8409, 0.3675], ["O", 0.4276, 0.0342, 0.1887], ["O", 0.6715, 0.2865, 0.4545], ["Lu", 0.5407, 0.1318, 0.0677], ["Lu", 0.239, 0.824, 0.5645], ["Lu", 0.1399, 0.5729, 0.8629], ["O", 0.1166, 0.6772, 0.5389], ["O", 0.6383, 0.9548, 0.4644], ["O", 0.2849, 0.6096, 0.2484], ["O", 0.2351, 0.9903, 0.9025], ["Lu", 0.882, 0.7, 0.942], ["O", 0.6174, 0.7222, 0.6234], ["Lu", 0.5027, 0.5612, 0.6274], ["Si", 0.7818, 0.9444, 0.1154], ["O", 0.4696, 0.0026, 0.8936], ["O", 0.4207, 0.0902, 0.496], ["O", 0.9798, 0.3174, 0.974], ["O", 0.7583, 0.8142, 0.0651], ["Lu", 0.7348, 0.4656, 0.4634], ["Lu", 0.4315, 0.6467, 0.3454], ["O", 0.901, 0.3152, 0.6294], ["Si", 0.3427, 0.0826, 0.8904], ["Lu", 0.75, 0.2451, 0.2801], ["Lu", 0.6008, 0.3406, 0.7857], ["O", 0.0653, 0.7292, 0.9883], ["Lu", 0.0048, 0.0038, 0.3738], ["Lu", 0.2789, 0.1544, 0.1985], ["O", 0.5807, 0.5813, 0.4516], ["Lu", 0.0137, 0.3535, 0.4809], ["O", 0.2301, 0.524, 0.6878], ["O", 0.4423, 0.4421, 0.3271], ["Lu", 0.5017, 0.0344, 0.6677], ["Si", 0.7529, 0.9722, 0.3794], ["O", 0.1598, 0.8111, 0.7382], ["O", 0.1905, 0.0187, 0.3041], ["O", 0.3397, 0.1725, 0.9993], ["O", 0.0989, 0.1913, 0.1256], ["Lu", 0.1821, 0.3341, 0.0147], ["Lu", 0.6305, 0.8714, 0.9203], ["O", 0.6948, 0.0231, 0.0267], ["O", 0.0868, 0.82, 0.3297], ["Lu", 0.786, 0.3695, 0.0086], ["O", 0.5479, 0.7877, 0.321], ["O", 0.9627, 0.5878, 0.8088], ["Lu", 0.1401, 0.6631, 0.1478], ["Lu", 0.2109, 0.1254, 0.4926], ["Si", 0.9783, 0.1916, 0.0468], ["Lu", 0.5138, 0.4018, 0.1457], ["Lu", 0.9667, 0.6859, 0.4225], ["Lu", 0.0007, 0.2255, 0.7743], ["O", 0.8203, 0.0917, 0.4087], ["O", 0.7036, 0.41, 0.1896], ["O", 0.3218, 0.3377, 0.1452], ["O", 0.7946, 0.6274, 0.3539], ["Lu", 0.3219, 0.8302, 0.8341], ["O", 0.7333, 0.726, 0.8237], ["O", 0.7827, 0.3533, 0.8262], ["Lu", 0.282, 0.3314, 0.6963], ["O", 0.7094, 0.9817, 0.2433], ["O", 0.8431, 0.5418, 0.0392], ["O", 0.046, 0.1796, 0.4151], ["O", 0.1084, 0.9625, 0.5335], ["Lu", 0.7829, 0.1747, 0.5906], ["O", 0.211, 0.8508, 0.1397], ["O", 0.59, 0.3011, 0.9844], ["O", 0.31, 0.647, 0.8985], ["O", 0.8768, 0.372, 0.3475], ["Si", 0.7139, 0.7913, 0.6979], ["O", 0.1498, 0.5076, 0.0455], ["O", 0.6537, 0.9197, 0.7347], ["Si", 0.4512, 0.6118, 0.9238], ["O", 0.1418, 0.2423, 0.6255], ["O", 0.2909, 0.2471, 0.3656], ["O", 0.4829, 0.5578, 0.0496], ["O", 0.4961, 0.5189, 0.819], ["O", 0.167, 0.363, 0.8378], ["O", 0.6724, 0.4666, 0.6469]]}, "run_times": ["r²SCAN and HSE06 on the channel's crystal in our DFT code (8 atoms): 8 s on 16 vCPUs (Intel Xeon).", "melt, quench and vibrations of the glass with PET-MAD, 6 runs (104 atoms): 1,004 to 2,505 s each on 4 vCPUs (AMD EPYC, Intel Xeon).", "r²SCAN relaxation of the glass in our DFT code, 6 runs (104 atoms): 158 to 762 s each on 16 vCPUs (AMD EPYC, Intel Xeon).", "levels of the glass in our DFT code, once with HSE06 and twice with dielectric-dependent PBE0, 6 runs (104 atoms): 435 to 1,070 s each on 16 vCPUs (AMD EPYC, Intel Xeon).", "melt and quench of the insulator on the channel with PET-MAD, 10 runs (271 atoms): 732 to 2,249 s each on 16 vCPUs (AMD EPYC, Intel Xeon).", "r²SCAN relaxation of the stack in our DFT code, 10 runs (367 atoms): 193 to 466 s each on 16 vCPUs (AMD EPYC, Intel Xeon)."]}